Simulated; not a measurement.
{"formula": "TlRh(SO4)2", "space_group": "C2/m", "property": "Bader charges", "method": {"name": "r²SCAN, with Bader's analysis of the density", "program": "our DFT code", "known_error": "In our tests on over 100 crystals, our DFT code's and VASP's mean charges of an element differed by 0.01 e in the median, and by about 0.3 e at most, in perchlorates, where our DFT code's match a calculation with all the electrons."}, "notes": ["Sites are numbered by element in the order of the structure's list, and are given only where an element's atoms differ by 0.05 e or more.", "A Bader charge is not an oxidation state: in a salt it's usually smaller, and in an alloy it also counts how the atoms share the space.", "Our own script averages the atoms' charges, and gives any maximum of the density on a bond between two like atoms of a non-metal or metalloid to those atoms.", "The values leave out spin–orbit coupling.", "The remaining notes are on the crystal's structure and ground state.", "In our tests on compounds of Rh, Ir, Pd, Pt or Au with oxygen or a halogen, the gap in r²SCAN was typically 30 to 50% narrower than HSE06's, which may itself be too wide."], "values": {"mean_charges_e": {"Tl": 0.9, "Rh": 1.58, "S": 4.05, "O": -1.32}, "charges_of_unlike_sites_e": {"O1": -1.31, "O2": -1.39, "O3": -1.3}, "mean_basin_volumes_Å3": {"Tl": 30.7, "Rh": 11.7, "S": 3.6, "O": 14.5}}, "structure": {"cell": {"a": 7.998, "b": 5.195, "c": 8.225, "beta": 97.64}, "sites": [["Tl", "2a", 0, 0, 0], ["Rh", "2c", 0, 0, 0.5], ["S", "4i", 0.3823, 0, 0.6875], ["O", "4i", 0.2548, 0, 0.5397], ["O", "4i", 0.3184, 0, 0.8441], ["O", "8j", 0.0071, 0.2667, 0.3196]], "relaxed_in": "r²SCAN", "starting_structure": "a calculated one from the Alexandria database"}, "ground_state": {"method": "r²SCAN", "program": "our DFT code", "energy_above_hull_meV_per_atom": 0, "magnetic_order": "none"}, "notes_on_the_results": {"notes": ["The basins leave out 2% of the cell, where the density is under 0.001 electrons per bohr³."]}, "run_times": {"this_property": ["Our DFT code, r²SCAN single point with Bader charges (12 atoms, 256 k-points): 45 s on 4 vCPUs (Intel Xeon)."]}}